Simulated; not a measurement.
{"formula": "C14H12CuN6O2S2", "space_group": "P-1", "property": "Bader charges", "method": {"name": "r²SCAN+rVV10, with Bader's analysis of the density", "program": "our DFT code", "known_error": "In our tests on over 100 crystals, our DFT code's and VASP's mean charges of an element differed by 0.01 e in the median, and by about 0.3 e at most, in perchlorates, where our DFT code's match a calculation with all the electrons."}, "notes": ["Sites are numbered by element in the order of the structure's list, and are given only where an element's atoms differ by 0.05 e or more.", "A Bader charge is not an oxidation state: in a salt it's usually smaller, and in an alloy it also counts how the atoms share the space.", "Our own script averages the atoms' charges, and gives any maximum of the density on a bond between two like atoms of a non-metal or metalloid to those atoms.", "The remaining notes are on the crystal's structure and ground state.", "r²SCAN binds monovalent Cu in oxides too weakly against divalent Cu and the metal, by about 0.1 eV for each Cu atom in our test against measurement. So it makes Cu₂O unstable against CuO and Cu, though the real one is stable.", "Without a U, the gap in r²SCAN+rVV10 of a compound with moments on an open d shell can be several times too narrow.", "r²SCAN+rVV10 can choose the wrong magnetic order, or give one to a crystal that really has none."], "caution": "The crystal's structure or ground state is in some doubt; see the notes after the results.", "values": {"mean_charges_e": {"Cu": 1.15, "C": 0.44, "O": -1.19, "N": -1.37, "H": 0.24, "S": 0.16}, "charges_of_unlike_sites_e": {"C1": 0.52, "C2": 1.53, "C3": 0.01, "C4": 0.51, "C5": 0.54, "C6": 0.0, "C7": -0.01, "N1": -1.32, "N2": -1.44, "N3": -1.35, "H1": 0.12, "H2": 0.52, "H3": 0.12, "H4": 0.5, "H5": 0.07, "H6": 0.14}, "mean_basin_volumes_Å3": {"Cu": 10.0, "C": 9.8, "O": 16.8, "N": 16.7, "H": 5.0, "S": 28.9}}, "structure": {"cell": {"a": 6.513, "b": 7.092, "c": 9.564, "alpha": 98.11, "beta": 92.99, "gamma": 109.02}, "sites": [["Cu", "1a", 0, 0, 0], ["C", "2i", 0.0694, 0.1573, 0.7498], ["C", "2i", 0.1664, 0.9644, 0.2595], ["C", "2i", 0.1733, 0.2585, 0.6458], ["C", "2i", 0.1767, 0.7274, 0.727], ["C", "2i", 0.3927, 0.2548, 0.898], ["C", "2i", 0.3969, 0.3605, 0.6715], ["C", "2i", 0.4918, 0.641, 0.2014], ["O", "2i", 0.2336, 0.0534, 0.1573], ["N", "2i", 0.1786, 0.1571, 0.8731], ["N", "2i", 0.2319, 0.7774, 0.6185], ["N", "2i", 0.2988, 0.9793, 0.3726], ["H", "2i", 0.0821, 0.2598, 0.5479], ["H", "2i", 0.2516, 0.9009, 0.4542], ["H", "2i", 0.3174, 0.562, 0.1782], ["H", "2i", 0.4601, 0.0638, 0.3732], ["H", "2i", 0.4846, 0.4411, 0.5929], ["H", "2i", 0.4719, 0.2474, 0.9986], ["S", "2i", 0.102, 0.6592, 0.8771]], "relaxed_in": "r²SCAN+rVV10", "starting_structure": "a measured one from the Crystallography Open Database"}, "ground_state": {"method": "r²SCAN+rVV10", "program": "our DFT code", "energy_above_hull_meV_per_atom": 207, "magnetic_order": "ferromagnetic", "kind_of_order_is_decided_in_this_method": false}, "notes_on_the_results": {"notes": ["The basins leave out 3% of the cell, where the density is under 0.001 electrons per bohr³.", "The remaining notes are on the crystal's structure and ground state.", "Its volume ends 6% smaller than in the measured structure from which it began. The calculation leaves out thermal and zero-point expansion.", "The magnetic order is undecided, since the lowest states are too close to rank with confidence."]}, "run_times": {"this_property": ["Our DFT code, r²SCAN+rVV10 single point with Bader charges (37 atoms, 120 k-points, spin-polarised): 79 s on 16 vCPUs (AMD EPYC)."]}}